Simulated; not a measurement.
{"formula": "Li2Pt(IO3)6", "space_group": "P3", "property": "point defect", "of": {"defect": "N on O's site", "site": ["O", "3d", 0.5294, 0.3875, 0.3231]}, "method": {"name": "HSE06 supercell at one k-point, with the atoms held where r²SCAN left them after a search in PBEsol, and corrected for its size", "program": "VASP 6.6.1, with our DFT code for the band gap and the permittivities, and pydefect 0.10.1 for the correction"}, "notes": ["The remaining notes are on the crystal's structure and ground state.", "In our tests on compounds of Rh, Ir, Pd, Pt or Au with oxygen or a halogen, the gap in r²SCAN was typically 30 to 50% narrower than HSE06's, which may itself be too wide."], "caution": "Some of these results are doubtful; see the notes after them.", "structure": {"cell": {"a": 9.285, "c": 5.289}, "sites": [["Li", "1a", 0, 0, 0], ["Li", "1b", "1/3", "2/3", 0.4549], ["Pt", "1c", "2/3", "1/3", 0.553], ["I", "3d", 0.0072, 0.3612, 0.9132], ["I", "3d", 0.3048, 0.3024, 0.4236], ["O", "3d", 0.057, 0.2149, 0.7768], ["O", "3d", 0.1135, 0.5337, 0.6994], ["O", "3d", 0.1717, 0.7229, 0.2343], ["O", "3d", 0.2189, 0.1233, 0.2195], ["O", "3d", 0.463, 0.2088, 0.7655], ["O", "3d", 0.5294, 0.3875, 0.3231]], "relaxed_in": "r²SCAN", "starting_structure": "a guess, made by putting other elements into another crystal's structure, and relaxing or resizing it with learned potentials"}, "values": {"host_band_gap_eV": 3.54, "stable_charges": [3, 2, 1, 0, -1], "further_charges_may_be_stable": true, "transition_levels": [{"charges": "+3/+2", "above_valence_band_eV": 1.01, "below_conduction_band_eV": 2.53}, {"charges": "+2/+1", "above_valence_band_eV": 1.19, "below_conduction_band_eV": 2.35}, {"charges": "+1/0", "above_valence_band_eV": 1.68, "below_conduction_band_eV": 1.85}, {"charges": "0/-1", "above_valence_band_eV": 2.11, "below_conduction_band_eV": 1.42}]}, "ground_state": {"method": "r²SCAN", "program": "our DFT code", "energy_above_hull_meV_per_atom": 0, "magnetic_order": "none"}, "notes_on_the_results": {"notes": ["Charges from +3 to −1 were calculated, in a supercell of 81 atoms whose images lie 10.7 Å apart. There, at one mean-value k-point, away from Γ, VASP relaxed 18 defect structures with PBEsol, and then, with r²SCAN, the best at each charge that the defect held. A relaxation stops, often at its first step in the second functional, once it is predicted to gain under 4 meV more in the first or 8 meV in the second, and that gain is counted. One that runs out of steps may have up to 50 meV left. The size correction (after Kumagai and Oba) uses a static permittivity of 7.0 to 9.1 by axis. Of three sites it is on the one that is lowest at a charge of −1, by 0.43 and 0.66 eV in PBEsol. Its other charges were started only there, and on another site its levels may differ. Of the six sites that O has, only three were calculated.", "VASP then ran HSE06 on five of the defect's structures and on the perfect cell, with the atoms held. Those are the states that were stable in r²SCAN or might become so, and the hybrid hasn't tested any other charge. The valence-band top is the perfect cell's highest level, moved by r²SCAN's step from its k-point to the true top, and the gap of 3.5 eV is HSE06's by our DFT code. These values leave out spin–orbit coupling, which narrows the ground state's gap by 0.04 eV.", "As the Fermi level rises through the gap, the defect's charge goes from +3 to +2, then +1, then 0, then −1. (+3/+2) lies 1.01 eV above the valence-band top and 2.53 eV below the conduction-band bottom. (+2/+1) lies 1.19 eV above the valence-band top and 2.35 eV below the conduction-band bottom. (+1/0) lies 1.68 eV above the valence-band top and 1.85 eV below the conduction-band bottom. (0/−1) lies 2.11 eV above the valence-band top and 1.42 eV below the conduction-band bottom.", "Counting from the valence-band top, the study from r²SCAN's energies, in the same gap, has (+3/+2) at 1.00 eV; (+2/+1) at 1.28 eV; (+1/0) at 1.52 eV; (0/−1) at 2.23 eV.", "At a charge of −1, it has 1 I at 1.89 Å and 1 Pt at 2.00 Å, where O had 1 I at 1.90 Å and 1 Pt at 2.00 Å. At a charge of 0, with one unpaired electron and 75% of the atoms' spin on one N, it has 1 Pt at 1.94 Å and 1 I at 2.03 Å, where O had 1 I at 1.90 Å and 1 Pt at 2.00 Å. At a charge of +1, it has 1 O at 1.23 Å and 1 Pt at 1.98 Å, where O had 1 I at 1.90 Å and 1 Pt at 2.00 Å (of which 1 I is now 2.75 Å away), and lies 0.6 Å off the site, and one O atom has moved 1.2 Å towards the defect's site. At a charge of +2, with one unpaired electron and 72% of the atoms' spin on one O and one N, it has 1 O at 1.24 Å and 1 Pt at 1.99 Å, where O had 1 I at 1.90 Å and 1 Pt at 2.00 Å (of which 1 I is now 2.30 Å away), and lies 0.6 Å off the site, and one O atom has moved 1.5 Å towards the defect's site. At a charge of +3, it has 1 O at 1.19 Å and 1 Pt at 1.93 Å, where O had 1 I at 1.90 Å and 1 Pt at 2.00 Å (of which 1 I is now 2.54 Å away), and lies 0.8 Å off the site, and one O atom has moved 1.7 Å towards the defect's site.", "At a charge of +1, HSE06 leaves a force of 2.2 eV/Å, net of any in the perfect cell, on an atom, so that state might gain up to some tenths of an eV by relaxing.", "At a charge of −1 at least one starting structure didn't settle, or rearranged the whole cell, and is left out.", "No charge more positive than +3 was calculated, though it may reach one, so a level may be missing. Only the nearest neighbours are listed, so longer bonds may be left out.", "The charge +2 is stable by only 0.09 eV, which is within this method's error, so it may not be stable at all. In such a compound of Pt, HSE06's gap may be too wide as well as too narrow, and the levels' depths err with it."], "on_the_method": {"known_error": "Only two deep acceptors' levels were checked, which were 0.06 and 0.13 eV deeper than measured."}}, "run_times": {"this_property": ["Our DFT code, r²SCAN single point (27 atoms, 36 k-points): 47 s on 4 vCPUs (Intel Xeon).", "Our DFT code, HSE06 single point with band energies (27 atoms, 36 k-points, bands at 4 k-points): 3.2 min on 16 vCPUs (AMD EPYC).", "Our DFT code, r²SCAN single point with band energies (27 atoms, 48 k-points, bands at 4 k-points): 47 s on 4 vCPUs (Intel Xeon).", "Our DFT code, r²SCAN DFPT Γ-point phonons, permittivity and Born charges with their ground state (27 atoms, 36 k-points, further k-points of its own for the field's response): 3.4 min on 16 vCPUs (Intel Xeon).", "pydefect, finite-size charge corrections, 23 runs: 2 to 3 s each on 4 vCPUs, summing to 49 s.", "Its runs, timed or not, include those on the perfect crystal, and the semilocal search for the defect's structures."]}}